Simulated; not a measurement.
{"formula": "AgH2F3", "space_group": "C2/c", "property": "band gap under pressure", "method": {"name": "r²SCAN, from cells of slightly less and more volume with the shape and atoms relaxed, at 0 K", "program": "dft", "known_error": "In our tests of r²SCAN on nine mostly stiff crystals without moments, the gap's dE/d ln V was on average 1.0 eV from the measured one and its dE/dP 7 meV per GPa, though a soft crystal's error per GPa can be many times that."}, "notes": ["The remaining notes are on the crystal's structure and ground state.", "r²SCAN puts Cu's and Ag's filled d levels too high, so such a compound's gap is typically 1 to 2 eV too narrow, and can close."], "caution": "Some of these results are doubtful; see the notes after them.", "values": {"gap_slope_with_pressure_meV_per_GPa": 12.5, "gap_slope_with_log_volume_eV": -0.4, "least_direct_gap_slope_with_log_volume_eV": -0.33, "hydrostatic_bulk_modulus_GPa": 32.3}, "structure": {"cell": {"a": 8.124, "b": 5.991, "c": 5.574, "beta": 115.6}, "sites": [["Ag", "4e", 0, 0.1251, 0.25], ["H", "8f", 0.1335, 0.423, 0.8011], ["F", "4e", 0, 0.7198, 0.25], ["F", "8f", 0.2202, 0.4473, 0.3233]], "relaxed_in": "r²SCAN", "starting_structure": "a calculated one from the Alexandria database"}, "ground_state": {"method": "r²SCAN", "program": "dft", "energy_above_hull_meV_per_atom": 15, "band_gap_eV": 2.74, "magnetic_order": "none"}, "notes_on_the_results": {"notes": ["With 2% less and more volume (steps of 0.02 in ln V), and the shape and atoms relaxed, the pressure changes by +0.70 and −0.59 GPa, which is a bulk modulus of 32.3 GPa. Each 1% of volume changes a by 0.16%, b by 0.13% and c by 0.86%, and the angles too.", "The r²SCAN gap changes by +9 meV when squeezed and by −8 meV when stretched, so dE/d ln V is −0.40 eV and dE/dP is 12.5 meV per GPa.", "The least direct gap changes by +7 meV when squeezed and by −6 meV when stretched, so its dE/d ln V is −0.33 eV and its dE/dP is 10.1 meV per GPa.", "Its elastic constants didn't settle whether the structure is mechanically stable, and these results are for it with its symmetry kept.", "A slope of under 1 eV in the volume is within the method's error, so even its sign is unsure.", "The remaining notes are on the crystal's structure and ground state.", "The crystal's relaxation moved far from the starting structure."]}, "run_times": {"this_property": ["r²SCAN relaxation in a fixed cell, 9 runs (12 atoms, 320 k-points): from 4 s (1 step) to 23 s (3 steps) on 16 vCPUs, summing to 1.9 min.", "r²SCAN single point with band energies, 3 runs (12 atoms, 80 k-points): from 5 s (bands at 63 k-points) to 5 s (bands at 62 k-points) on 4 vCPUs (AMD EPYC), summing to 15 s.", "Together these used 32 vCPU-minutes."]}}